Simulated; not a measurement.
{"step": "Ir(CH2CHCH2)(CO)3* → Ir(CH2CHCH)(CO)3* + H*", "covered_by": "CH2CHCH2*, 5 in the cell, or 3.1 a nm²", "face": "Ir(111)", "about": "Part of a network of reactions for the thermal atomic layer deposition of Ir on itself. The slab was cut from the crystal at rev-vdW-DF2's lattice (a = 3.859 Å), and is 11.1 Å thick, with its lowest 67% of atoms held. In rev-vdW-DF2's tests of this slab with Cl, CO and an adatom, a finer k-mesh than the energies' moved an energy of adsorption by up to 0.02 eV (1.0%), a wider cell (where the site was the same) by 0.05 eV (2.3%), and more held layers by 0.06 eV (2.9%), where the percentages are of those energies' mean size.", "method": "Plane-wave PAW DFT in our DFT code. rev-vdW-DF2 made the structures and vibrations, from starts that learned potentials proposed, and r²SCAN+rVV10, optB88-vdW and RPBE are single points on those structures. optB88-vdW is close kin to rev-vdW-DF2, so their agreement shows little. RPBE has no dispersion, so it binds large fragments too weakly, to the slab and to each other. A star marks what is adsorbed. Energies are electronic, with no zero-point energy unless they say so. PET-MAD ran with D3 dispersion. The slab is Ir150, with its lowest 100 atoms held, in a cell of 1.61 nm² by 30 Å, with a dipole correction. Its k-mesh is 2×2 shifted for structures and 3×3 shifted for energies, which are extrapolated from a Gaussian smearing of 0.2 eV. Each energy had a search for lower electronic states. rev-vdW-DF2's also tested for a magnet, and the other methods have spin only where it found one. In a bond or a structure the slab's atoms are marked (s) and the layer's (l), and z is from the slab's highest atom under the layer alone. Atoms count as bonded within 1.22 times the sum of their covalent radii plus 0.1 Å, and hollows of different stacking aren't told apart. Wavenumbers are with the slab held still, so by the reduced mass the stretch of a bond to one of its atoms is too low, by up to about half where that atom is much the lighter. The layer is held still too, so the stretch of a heavy atom's bond to one of its light atoms can be several times too low. The layer's copies are spectators, and whatever the equation names is added to them. Every structure has that same count, which stay whole on the slab but are arranged anew, and its energy is taken against the layer alone, as its own search arranged it, which needn't be the lowest way. What is added can squeeze the spectators into the rest of a small cell, which can cost more than on a wide face at this coverage. Only a metal atom that is added, bare or in a complex, may bond to spectators, and not if one of its ligands is their like. Any other bond to one counts as another species, and so as another step. Whether such a layer would form, or last at a process's temperature, isn't tested here. Each reactant and product is at its lowest found, in a cell of its own with the whole layer. But Ir(CH2CHCH2)(CO)3* was sought by landing the free molecule, so a lower form may lie behind a barrier. A path may pass through such a form, and the values still count from the given one.", "the_layer_alone_in_rev-vdW-DF2": {"copies_by_their_bonds": {"C to 1 Ir (×3)": 5}}, "search": "The learned potential PET-MAD began 18 scans and 40 guesses with the bonds half made, tried tops in 64 further arrangements of the spectators, and refined the lowest. A further search put DFT's top on the clean face among the spectators. Another search began from a low pose of Ir(CH2CHCH2)(CO)3* that DFT had relaxed, and DFT also tried pulling that apart. DFT tried only the lowest few paths, and a lower one may exist. Moves between sites, of the spectators too, are taken to be faster than the step.", "known_errors": ["Against 15 barriers of small molecules on Ru, Rh, Ir and NiAl, derived from measurements (three are those of functionals that match molecular beams, one of them RPBE), the mean absolute error was 0.41 eV (46% of the mean size) in rev-vdW-DF2, 0.50 (55%) in r²SCAN+rVV10, 0.35 (39%) in optB88-vdW and 0.16 (18%) in RPBE. On average rev-vdW-DF2 put the 7 from the gas 0.56 eV (77%) too low, the 5 splittings on the surface 0.29 eV (31%) too low and the 3 recombinations 0.28 eV (22%) too high. In rev-vdW-DF2, 29 differences between them of over 0.2 eV (0.87 on average) were 58% off, and 86% had the right sign. So rev-vdW-DF2 missed our pass mark (0.2 eV and 25%, with differences under 50% off and 85% right in sign). RPBE met it. Trends between faces are barely tested. No measured case had a halogen, a precursor or a large ligand, or was on Mo or a silicide.", "In all 26 whole reactions that were checked against tabulated enthalpies (of metal halides, carbonyls and RuO₄), all four methods put the way from the gaseous precursor to the film too far uphill, by a mean 1.6 to 1.9 eV a molecule (47% to 57% of the mean size). Their spread doesn't show this error, and how it's shared among the steps is unknown.", "That check is of clean faces. Among spectators only two values were checked, water's binding among O on Ru and CO's barrier to burning among O on Rh (with 0.44 of a layer, against the measured 0.5), and the mean absolute error was 0.18 eV (20% of the mean size) in rev-vdW-DF2, 0.33 (37%) in r²SCAN+rVV10, 0.18 (21%) in optB88-vdW and 0.27 (30%) in RPBE. These are too few for a pass.", "A lower arrangement may exist. A fragment that is no step's reactant has seldom had such a start.", "Of 161 random states and tops on covered faces, a search twice as long from another seed found one lower by over 0.1 eV for 29 (18%), by 1.12 eV at most, and only a higher one for 25. It found one for 1 of the 2 that had none.", "In 14 random cases with no spin in the narrower cells, VASP's r²SCAN+rVV10 gave the saddles' heights over their two ends within 0.008 eV of this program's on average (1.0% of their mean size), and 0.04 eV at worst."], "outcome": "The top is a saddle that was converged on DFT's forces, with a negative curvature along its mode. DFT relaxations from its two sides gave the structures before and after it. Those could stop at 0.05 eV/Å, so either may be a shelf and no true minimum.", "top_above_the_reactants_eV": {"covered": {"rev-vdW-DF2": 0.8, "r²SCAN+rVV10": 0.73, "optB88-vdW": 0.89, "RPBE": 0.97, "range": "0.24 eV, 28% of their mean size (0.16 eV without RPBE)"}, "clean": {"rev-vdW-DF2": 0.66, "r²SCAN+rVV10": 0.59, "optB88-vdW": 0.77, "RPBE": 0.83}}, "top_above_the_free_molecule_eV": {"covered": {"rev-vdW-DF2": -2.26, "r²SCAN+rVV10": -3.01, "optB88-vdW": -1.95, "RPBE": 1.3, "range": "4.31 eV, 202% of their mean size (1.06 eV without RPBE)", "signs": "differ, but only by RPBE's"}, "clean": {"rev-vdW-DF2": -3.26, "r²SCAN+rVV10": -3.98, "optB88-vdW": -3.02, "RPBE": -0.97}}, "rise_of_the_top_from_the_clean_face_eV": {"rev-vdW-DF2": 0.99, "r²SCAN+rVV10": 0.97, "optB88-vdW": 1.07, "RPBE": 2.26, "range": "1.29 eV, 98% of their mean size (0.10 eV without RPBE)", "signs": "agree"}, "entrance": "PET-MAD pressed the molecule through the layer onto the slab and lifted it off in several ways, and DFT relaxed only the highest point of the lowest one or two, with the height of its centre held and springs that keep its bonds from stretching far, which can raise it. A point whose layer then moved by over 0.8 Å is passed over, so the easiest way in may be lower. It lay 4.4 Å from the slab, and at -0.09 eV against the free molecule in rev-vdW-DF2. So no clear barrier over the gas was seen, but the potential may hide one further in. The layer moved by up to 0.5 Å in that relaxation, so a point further in may lie higher.", "rates": {"about": "By transition-state theory, at kT/h over the highest in free energy of the top and the two sides, with no tunnelling, diffusion or count of equivalent paths. Where two fragments meet, a constant is per site, and is to be multiplied by both coverages. The adsorbate's atoms vibrate harmonically on a rigid slab, with imaginary modes and those under 50 cm⁻¹ raised to that, which understates the entropy of what is loosely bound. They leave out the layer's own vibrations and the entropy of its arrangements. The products apart have no energy here, so no rise to them is counted.", "°C": [200, 300, 400], "forward": {"rev-vdW-DF2_zero_point_change_to_the_top_eV": -0.16, "rev-vdW-DF2_prefactor_over_the_top_at_300_°C_per_s": "2.2e+13", "log10_rate_constant_per_s": {"rev-vdW-DF2": [6.4, 7.7, 8.6], "r²SCAN+rVV10": [7.1, 8.3, 9.1], "optB88-vdW": [5.5, 6.9, 7.9], "RPBE": [4.6, 6.2, 7.3], "range": [2.5, 2.1, 1.8], "range_without_RPBE": [1.6, 1.4, 1.2]}}, "from_the_gas": {"about": "Of an ideal gas that is trapped at every collision, and then either leaves or takes this step, on 15 sites a nm². It assumes a free way to where the path begins, which may be a ready hole in the layer, so the real chance may be orders of magnitude lower.", "collisions_per_site_and_s_at_10_Pa": [4500.0, 4100.0, 3800.0], "log10_chance_per_collision_if_the_way_in_is_free": {"rev-vdW-DF2": [0.0, 0.0, 0.0], "r²SCAN+rVV10": [0.0, 0.0, 0.0], "optB88-vdW": [0.0, 0.0, 0.0], "RPBE": [-20.5, -18.2, -16.6], "range": [20.5, 18.2, 16.6], "range_without_RPBE": [0.0, 0.0, 0.0]}}}, "in_rev-vdW-DF2": {"apart": {"Ir(CH2CHCH2)(CO)3*": "Ir to 3 Ir; C to 1 Ir (×2); C to 3 Ir"}, "along_the_path": {"before": {"eV_against_the_top_on_the_structures_mesh": -0.08, "parting_C7–H8_Å": 1.19, "bonded": "Ir to 3 Ir; C to 1 Ir (×3); C to 2 Ir; H to 1 Ir"}, "top": {"eV_against_the_top_on_the_structures_mesh": 0.0, "parting_C7–H8_Å": 1.47, "bonded": "Ir to 3 Ir; C to 1 Ir (×3); C to 2 Ir; H to 1 Ir"}, "after": {"eV_against_the_top_on_the_structures_mesh": -0.24, "parting_C7–H8_Å": 2.2, "bonded": "Ir to 3 Ir; C to 1 Ir (×3); C to 2 Ir; H to 1 Ir"}}, "at_the_top": {"bonds_to_the_slab_Å": {"Ir1–Ir(s)": [2.77, 2.78, 2.79], "C5–Ir(s)": [2.25], "C7–Ir(s)": [2.1, 2.16], "H8–Ir(s)": [1.65], "C10–Ir(s)": [1.99], "C14–Ir(s)": [1.91]}, "own_bonds_Å": {"Ir1–C2": 2.09, "C2–C5": 1.49, "C5–C7": 1.49, "Ir1–C10": 2.01, "C10–O11": 1.2, "Ir1–C12": 1.86, "C12–O13": 1.16, "Ir1–C14": 2.21, "C14–O15": 1.19}, "bader_charge_e": -0.63, "bader_charges_e": {"Ir1": 0.49, "C2": -0.1, "C5": -0.09, "C7": -0.21, "C10": 0.79, "O11": -1.13, "C12": 0.96, "O13": -1.11, "C14": 0.8, "O15": -1.12}, "work_function_eV": {"the_layer_alone": 4.1, "with_it": 4.62}, "wavenumbers_cm-1": "641i 54 62 74 80 85 111 129 156 215 257 263 307 325 372 412 439 444 448 461 485 512 544 557 579 592 677 790 901 940 975 1036 1042 1117 1146 1311 1397 1710 1766 1976 1991 2884 2954 2987 3023", "to_the_nearest_spectators_Å": ["H6–H(l) 1.89", "H9–H(l) 2.00", "H3–H(l) 2.01"], "structure_Å": "Ir1 0.00 0.00 2.21; C2 0.64 -1.86 2.93; H3 1.71 -2.02 2.71; H4 0.42 -2.02 4.00; C5 -0.30 -2.50 1.98; H6 -1.33 -2.40 2.37; C7 -0.14 -3.88 1.47; H8 1.32 -4.06 1.51; H9 -0.27 -4.70 2.21; C10 1.73 0.96 1.88; O11 2.54 1.36 2.66; C12 -0.11 0.64 3.95; O13 -0.17 1.04 5.04; C14 -2.01 0.84 1.87; O15 -2.79 1.01 2.75; Ir(s) -0.10 -1.58 -0.05; Ir(s) -1.51 0.82 0.03; Ir(s) 1.38 0.81 -0.07; Ir(s) -1.39 -3.97 -0.21; Ir(s) 1.30 -3.95 -0.14; H(l) -2.96 -1.47 2.52; H(l) -1.77 -6.01 2.43; H(l) 3.29 -3.21 2.35"}}, "notes": ["The two faces' tops are bound in unlike ways, so their difference includes a change of path.", "In RPBE the reactant lies above the free molecule at this structure, so barriers and rates from that state mean little there."], "doubts": ["Some of these results are doubtful; see the notes after them."], "notes_on_the_results": {"doubts": ["Ir(CH2CHCH2)(CO)3* has a ligand that touches its Ir only by another atom than the usual C, which is 2.77 Å away.", "Ir(CH2CHCH2)(CO)3* is 0.34 eV higher in rev-vdW-DF2 in the lowest pose found with no bond past the usual limit.", "Ir(CH2CHCH2)(CO)3* on the clean face has a ligand that touches its Ir only by another atom than the usual C, which is 2.81 Å away.", "Ir(CH2CHCH2)(CO)3* on the clean face is 0.35 eV higher in rev-vdW-DF2 in the lowest pose found with no bond past the usual limit.", "In rev-vdW-DF2 2 of 6 starts of Ir(CH2CHCH2)(CO)3* on the clean face didn't stay as they were. The lowest of those became Ir(CH2CHCH2)(CO)2* + CO*, 0.31 eV below the given state, which may be short-lived.", "On PET-MAD 58 of 112 starts of Ir(CH2CHCH2)(CO)3* on the clean face broke up, so it may split as it lands. Its state is only the lowest that stayed whole."]}, "run_times": ["a search for a fragment's layers with the learned potential PET-MAD (246 atoms): 9,008 s on 16 vCPUs (AMD EPYC).", "anneals by molecular dynamics, and relaxations with a learned potential, and not DFT (190 atoms): 120 s on one shared H100.", "relaxations with a learned potential, and not DFT (190 atoms): 2 s on one shared H100.", "rev-vdW-DF2 relaxation of a slab in our DFT code, 4 runs (190 atoms): 418 to 828 s each on 16 vCPUs (Intel Xeon).", "a run of our DFT code that needed more memory (190 atoms): 588 s on 16 vCPUs (Intel Xeon).", "rev-vdW-DF2 single point on a slab in our DFT code, with a search for lower electronic states, 2 runs (190 to 205 atoms): 736 to 2,259 s each on 32 vCPUs (AMD EPYC, Intel Xeon).", "a search for a fragment's poses with the learned potential PET-MAD (165 atoms): 4,742 s on 16 vCPUs (AMD EPYC).", "a search for a step's saddles with the learned potential PET-MAD, 4 runs (165 to 205 atoms): 1,135 to 4,773 s each on 16 vCPUs (AMD EPYC, Intel Xeon).", "a search for a fragment's poses among spectators with the learned potential PET-MAD (205 atoms): 3,122 s on 16 vCPUs (Intel Xeon).", "rev-vdW-DF2 search for a saddle and its ends in our DFT code, with the learned potential PET-MAD choosing the steps, 5 runs (205 atoms): 1,742 to 3,133 s each on 16 vCPUs (AMD EPYC, Intel Xeon).", "r²SCAN+rVV10 single point on a slab in our DFT code, with a search for lower electronic states (190 atoms): 710 s on 16 vCPUs (AMD EPYC).", "optB88-vdW single point on a slab in our DFT code, with a search for lower electronic states (190 atoms): 582 s on 16 vCPUs (Intel Xeon).", "RPBE single point on a slab in our DFT code, with a search for lower electronic states (190 atoms): 220 s on 16 vCPUs (AMD EPYC).", "rev-vdW-DF2 single point on a slab in our DFT code, with a search for lower electronic states (190 atoms): 373 s on 16 vCPUs (Intel Xeon).", "r²SCAN+rVV10 single point on a slab in our DFT code, with a search for lower electronic states (205 atoms): 392 s on 32 vCPUs (AMD EPYC).", "optB88-vdW single point on a slab in our DFT code, with a search for lower electronic states (205 atoms): 207 s on 32 vCPUs (Intel Xeon).", "RPBE single point on a slab in our DFT code, with a search for lower electronic states (205 atoms): 149 s on 32 vCPUs (AMD EPYC).", "rev-vdW-DF2 force constants of an adsorbate by finite differences in our DFT code, 3 runs (205 atoms): 1,749 to 3,224 s each on 16 vCPUs (AMD EPYC)."]}